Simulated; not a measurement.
{"material": "amorphous Nb₅₂Ge₂₄Ti₂₄ oxide", "family": "optical oxide films and glasses", "design": {"base": "Nb", "second": "Ti", "second_percent": 24, "third": "Ge", "third_percent": 24, "fourth": null, "fourth_percent": 0}, "nominal_atomic_percent": {"Ge": 7.36, "Nb": 15.95, "O": 69.33, "Ti": 7.36}, "method": "One cell of this glass, which learned potentials quenched from the melt and DFT then relaxed. One cell's values scatter about the glass's. Springs kept the hot anions from pairing. So fast a quench leaves more disorder than a real glass has, and the composition may really crystallise or unmix. VASP then calculated the cells in r²SCAN+rVV10 at one k-point, without spin. A cell counts as relaxed if no force is over 0.15 eV/Å. A learned potential proposes how the ions follow a strain or a field, and directions in which it slides are pinned. That can leave one cell's modulus a fifth too high. The moduli are Voigt's averages, an upper bound. Neighbours are counted within 1.32 times the cation's usual distance to its three nearest anions, and their means are over the cations. The mean bond length averages each kind of bond's median. The formation energy is from the elements' crystals and molecules, whose runs had their own cutoff and k-meshes, with no correction. The electrons' responses are plain r²SCAN's. The spectrum is of independent electrons on a finer mesh, with the empty bands raised by HSE06's shift. Tauc's line is fitted where α is 30,000 to 200,000 per cm, and no gap is given where it ends well below the cells' lowest transitions. The index is at 633 nm, from ε∞ in a finite field, with that spectrum's dispersion.", "check_against_measurements": {"summary": "Against measurements on dense films and bulk glasses of oxides and oxynitrides, this method's mean error, and its root-mean-square error in a change, were: density 1% low and 5% (45 cases); Young's modulus 18% low and 21% (29 cases); index 1% high and 3% (34 cases); dielectric constant κ 3% low and 37% (76 cases); Tauc gap 13% low and 23% (31 cases, and 1 with no value). Over amorphous materials of all sorts, they were 1% high and 2% for 50 bond lengths, and 1% high and 13% for 53 coordination numbers. No formation energy or thermal conductivity was compared.", "properties": {"density": {"bar": "met", "least_change_taken_as_resolved": "12%"}, "Young's modulus": {"bar": "missed, with an error in a change of 21% (23% among films), against a bar of 11% and 64% for predicting no change", "least_change_taken_as_resolved": "26%"}, "refractive index": {"bar": "missed, with an error in a change of 4.1% among films, against a bar of 3.5% and 19% for predicting no change", "least_change_taken_as_resolved": "7%"}, "dielectric constant κ": {"bar": "missed, with an error in a change of 37% (45% among films), against a bar of 15% and 90% for predicting no change", "least_change_taken_as_resolved": "57%"}, "Tauc gap": {"bar": "missed, with an error in a change of 23%, against a bar of 9% and 39% for predicting no change", "least_change_taken_as_resolved": "26%"}, "mean bond length": {"bar": "missed, with an error in a change of 2.7% among films, against a bar of 2% and 22% for predicting no change", "least_change_taken_as_resolved": "4%"}, "mean coordination number": {"bar": "missed, with an error in a change of 13% (15% among films), against a bar of 10% and 69% for predicting no change", "least_change_taken_as_resolved": "17%"}}}, "atoms_in_the_cell": {"Ge": 7, "Nb": 16, "O": 70, "Ti": 8}, "density_g_per_cm3": 4.011, "youngs_modulus_gpa": 83.117, "mean_coordination": 5.226, "mean_bond_length_angstrom": 1.897, "formation_energy_ev_per_atom": -2.712, "static_dielectric_constant": 17.625, "refractive_index": 2.084, "tauc_gap_ev": 4.191, "bulk_modulus_gpa": 60.145, "shear_modulus_gpa": 32.731, "electronic_dielectric_constant": 4.128, "hse06_gap_between_levels_at_gamma_ev": 4.116, "failures": [], "structure_from_the_learned_potential": {"cubic_cell_side_angstrom": 11.332, "positions_angstrom": {"Ge": [[3.167, 10.199, 8.651], [8.239, 3.495, 4.849], [3.619, 5.66, 4.013], [5.996, 7.227, 5.534], [4.785, 6.479, 0.953], [8.125, 8.806, 2.547], [1.909, 10.626, 5.743]], "Nb": [[5.894, 1.492, 10.646], [9.644, 9.144, 7.803], [5.488, 10.032, 1.047], [3.095, 2.348, 7.877], [7.354, 10.316, 5.667], [11.031, 1.984, 6.035], [3.88, 2.096, 4.526], [2.365, 9.044, 0.708], [8.287, 5.879, 0.689], [9.194, 0.892, 9.419], [9.822, 3.733, 8.199], [0.989, 2.722, 2.586], [6.397, 9.618, 9.318], [7.748, 6.713, 8.396], [10.579, 10.933, 1.546], [0.654, 5.977, 0.971]], "O": [[7.486, 11.296, 4.045], [1.816, 7.272, 0.18], [10.476, 1.672, 7.89], [9.279, 2.094, 5.3], [4.416, 8.175, 0.674], [3.175, 0.604, 8.515], [9.904, 2.766, 10.038], [3.651, 10.426, 1.271], [4.415, 6.876, 4.971], [5.343, 1.515, 3.755], [7.608, 2.184, 11.015], [10.574, 10.464, 3.408], [11.255, 4.563, 9.073], [8.926, 9.924, 1.494], [10.73, 3.839, 6.587], [5.598, 2.074, 8.875], [6.977, 3.467, 6.077], [1.742, 4.596, 11.14], [0.336, 2.651, 4.284], [8.957, 1.382, 2.062], [3.047, 0.396, 5.047], [8.567, 8.888, 4.279], [1.072, 4.599, 2.298], [3.628, 4.019, 8.67], [8.711, 7.235, 2.05], [6.424, 7.734, 9.34], [1.253, 9.363, 4.719], [3.935, 4.039, 4.541], [7.401, 3.001, 3.411], [0.199, 7.122, 2.321], [6.033, 9.015, 5.545], [4.806, 9.661, 8.336], [6.785, 9.318, 11.193], [10.059, 10.626, 8.898], [2.765, 2.295, 2.914], [9.916, 0.601, 11.19], [4.468, 2.268, 6.506], [10.702, 7.687, 4.565], [4.32, 5.485, 10.927], [6.216, 0.55, 1.375], [4.536, 2.651, 11.222], [7.184, 6.682, 4.395], [5.19, 11.031, 10.498], [2.544, 9.592, 10.131], [11.129, 3.009, 0.825], [8.476, 4.975, 7.946], [9.233, 10.354, 6.132], [10.33, 5.899, 0.211], [1.684, 2.429, 6.741], [1.992, 6.207, 4.371], [7.511, 0.048, 9.52], [9.152, 4.973, 4.713], [0.493, 0.963, 2.0], [8.596, 4.14, 1.244], [6.64, 0.471, 6.546], [8.801, 7.334, 6.604], [3.868, 5.806, 2.289], [1.901, 2.509, 9.745], [0.347, 0.147, 5.84], [7.575, 9.487, 7.73], [6.471, 6.165, 1.211], [9.257, 7.775, 9.037], [7.897, 5.844, 10.231], [8.163, 2.274, 8.201], [2.351, 9.749, 7.172], [11.115, 8.87, 6.835], [2.346, 8.466, 2.527], [6.332, 6.536, 7.093], [6.394, 9.186, 2.496], [0.557, 9.819, 0.836]], "Ti": [[9.267, 2.51, 0.669], [6.559, 2.154, 7.258], [3.437, 4.006, 10.468], [10.566, 9.527, 4.949], [0.512, 3.391, 10.384], [8.972, 6.806, 4.882], [1.216, 7.687, 3.747], [7.189, 1.275, 2.857]]}}, "structure_relaxed_by_dft": {"cubic_cell_side_angstrom": 11.313, "positions_angstrom": {"Ge": [[3.167, 10.167, 8.635], [8.219, 3.495, 4.832], [3.599, 5.641, 3.989], [5.987, 7.214, 5.508], [4.789, 6.486, 0.949], [8.101, 8.782, 2.56], [1.907, 10.604, 5.739]], "Nb": [[5.887, 1.463, 10.618], [9.643, 9.114, 7.813], [5.459, 10.01, 1.057], [3.098, 2.338, 7.869], [7.359, 10.294, 5.659], [11.012, 1.985, 6.019], [3.885, 2.082, 4.514], [2.346, 9.045, 0.703], [8.289, 5.874, 0.683], [9.148, 0.916, 9.406], [9.799, 3.739, 8.186], [1.007, 2.727, 2.576], [6.388, 9.595, 9.317], [7.725, 6.708, 8.384], [10.539, 10.938, 1.536], [0.661, 5.96, 0.973]], "O": [[7.478, 11.282, 4.037], [1.817, 7.244, 0.185], [10.43, 1.674, 7.868], [9.259, 2.088, 5.283], [4.406, 8.181, 0.658], [3.183, 0.593, 8.505], [9.891, 2.77, 10.023], [3.614, 10.426, 1.282], [4.408, 6.863, 4.933], [5.358, 1.503, 3.749], [7.623, 2.132, 10.969], [10.544, 10.476, 3.41], [11.234, 4.571, 9.078], [8.907, 9.902, 1.501], [10.722, 3.839, 6.583], [5.562, 2.059, 8.856], [6.951, 3.474, 6.055], [1.772, 4.569, 11.132], [0.351, 2.639, 4.275], [8.951, 1.366, 2.054], [3.056, 0.385, 5.04], [8.545, 8.896, 4.293], [1.128, 4.595, 2.312], [3.631, 4.004, 8.669], [8.713, 7.216, 2.07], [6.415, 7.706, 9.363], [1.25, 9.353, 4.704], [3.92, 4.023, 4.533], [7.395, 3.008, 3.38], [0.188, 7.093, 2.325], [6.028, 9.002, 5.532], [4.803, 9.622, 8.322], [6.788, 9.32, 11.19], [10.004, 10.622, 8.888], [2.776, 2.267, 2.896], [9.896, 0.606, 11.163], [4.472, 2.258, 6.494], [10.673, 7.693, 4.553], [4.349, 5.506, 10.88], [6.208, 0.546, 1.361], [4.548, 2.646, 11.208], [7.185, 6.677, 4.372], [5.143, 10.989, 10.487], [2.523, 9.564, 10.113], [11.103, 3.048, 0.831], [8.458, 4.976, 7.915], [9.23, 10.353, 6.149], [10.304, 5.901, 0.214], [1.688, 2.412, 6.724], [1.977, 6.189, 4.367], [7.445, 0.061, 9.475], [9.153, 4.963, 4.702], [0.477, 0.979, 1.972], [8.549, 4.125, 1.244], [6.649, 0.47, 6.551], [8.788, 7.335, 6.592], [3.857, 5.774, 2.259], [1.882, 2.478, 9.706], [0.342, 0.141, 5.833], [7.571, 9.427, 7.728], [6.472, 6.193, 1.221], [9.251, 7.741, 9.042], [7.874, 5.799, 10.213], [8.131, 2.304, 8.203], [2.346, 9.712, 7.161], [11.106, 8.861, 6.829], [2.355, 8.419, 2.522], [6.312, 6.532, 7.078], [6.368, 9.167, 2.507], [0.55, 9.803, 0.853]], "Ti": [[9.248, 2.522, 0.669], [6.526, 2.157, 7.236], [3.468, 4.023, 10.465], [10.539, 9.544, 4.94], [0.519, 3.385, 10.361], [8.976, 6.796, 4.873], [1.216, 7.678, 3.741], [7.171, 1.274, 2.85]]}}, "run_times": ["melt and quench on the learned potential PET-MAD-S 1.6 (with VASP's single points, to correct its pressure), 6 runs (98 to 104 atoms): 6,777 to 8,440 s each on 4 vCPUs (AMD EPYC).", "r²SCAN+rVV10 relaxation in VASP, 6 runs (98 to 104 atoms): 574 to 2,144 s each on 16 vCPUs (AMD EPYC, Intel Xeon).", "r²SCAN response to a field in VASP, 4 runs (98 to 101 atoms): 3,255 to 4,077 s each on 16 vCPUs (AMD EPYC, Intel Xeon).", "r²SCAN+rVV10 force constants in VASP, 4 runs (98 to 101 atoms): 1,203 to 2,041 s each on 16 vCPUs (AMD EPYC).", "r²SCAN+rVV10 elastic constants in VASP, 6 runs (98 to 104 atoms): 1,847 to 3,117 s each on 16 vCPUs (AMD EPYC, Intel Xeon).", "HSE06 levels in VASP, 4 runs (98 to 101 atoms): 279 to 486 s each on 16 vCPUs (AMD EPYC, Intel Xeon).", "r²SCAN optical spectrum in VASP, 4 runs (98 to 101 atoms): 1,080 to 1,907 s each on 16 vCPUs (AMD EPYC)."]}